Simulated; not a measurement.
{"formula": "YMo2SbO9", "space_group": "C2/c", "property": "relaxed structure and formation energy", "method": {"name": "r²SCAN", "program": "dft", "known_error": "On oxides and halides in our tests, it missed measured formation enthalpies by 0.07 eV per atom and volumes by 1% on average. Its competing phases and elements may have used any of our builds. Put on one zero, their energies agreed within 0.13 meV per atom in nine of ten, but about one magnetic run in fifty ended in another state."}, "notes": ["A learned potential took the relaxation's first steps, and DFT finished it. No distortion of lower symmetry was looked for, except any that an order of spins or orbitals brings, so the crystal may be unstable against one.", "The values with spin–orbit coupling rest on a further run, with no atom moved. All the others leave it out.", "The hull is built from a list of measured and predicted phases of these elements, in the same method. Most of those were relaxed by a learned potential and then loosely by DFT, which in a few left the potential's cell as it was.", "In our tests the cohesive energies of 22 transition metals missed by 0.4 eV per atom on average, and a compound carries its elements' errors in proportion.", "A label such as Y1 counts that element's sites, in the structure's order.", "Our list of phases has no other structure of this formula, so none was compared.", "In a wide-gap oxide of Ti, V, Nb, Ta, Mo or W, the gap in r²SCAN is typically 0 to 15% below the measured edge of absorption, by our tests."], "values": {"formation_energy_eV_per_atom": -2.388, "energy_above_hull_meV_per_atom": 0, "cohesive_energy_eV_per_atom": 5.73, "band_gap_eV": 3.45, "gap_is_direct": false, "least_direct_gap_eV": 3.49, "density_g_per_cm3": 4.48, "volume_Å3_per_atom": 15.59, "magnetic_order": "none", "formation_energy_with_spin_orbit_eV_per_atom": -2.385, "band_gap_with_spin_orbit_eV": 3.44, "least_direct_gap_with_spin_orbit_eV": 3.49, "dimensions_of_bonding": 3, "is_polar": false, "nearest_neighbours_Å": {"Mo–O": 1.73, "Sb–O": 1.99, "Y–O": 2.3}, "neighbours": {"Y1 and Y2": "8 O at 2.30 to 2.43 Å", "Mo1 and Mo2": "4 O at 1.73 to 1.82 Å [MoO₄ tetrahedron, angles 100 to 115°]", "Sb": "4 O at 1.99 to 2.27 Å [SbO₄, all to one side, with angles of 74 to 149°]", "O1": "2 Sb at 1.99 and 2.08 Å (103° apart) and 1 Y at 2.36 Å", "O2, O3, O4, O5, O6 and O7": "1 Mo at 1.73 to 1.77 Å and 1 Y at 2.30 to 2.43 Å", "O8": "1 Mo at 1.82 Å, 1 Sb at 2.27 Å and 1 Y at 2.36 Å", "O9": "1 Mo at 1.82 Å and 1 Sb at 2.00 Å (Mo–O–Sb 162°)"}, "shortest_distances_of_other_pairs_Å": {"Sb–Sb": 3.18, "Mo–Sb": 3.6, "Y–Sb": 3.68, "Mo–Mo": 3.83, "Y–Mo": 3.83}, "lowest_mixture_of_other_formulas": [{"formula": "Y2Mo3O12", "space_group": "C2/c", "share_of_atoms": 0.654, "formation_energy_eV_per_atom": -2.729, "structure_is_by_analogy": true}, {"formula": "MoSb2O6", "space_group": "P-1", "share_of_atoms": 0.346, "formation_energy_eV_per_atom": -1.727, "structure_is_from": "the Materials Project"}], "energy_above_that_mixture_meV_per_atom": -6}, "structure": {"cell": {"a": 12.914, "b": 14.119, "c": 10.712, "beta": 123.86}, "sites": [["Y", "4e", 0, 0.1258, 0.25], ["Y", "4e", 0, 0.6714, 0.25], ["Mo", "8f", 0.1533, 0.1067, 0.0267], ["Mo", "8f", 0.2464, 0.1879, 0.6957], ["Sb", "8f", 0.135, 0.4822, 0.5343], ["O", "8f", 0.0182, 0.4416, 0.6011], ["O", "8f", 0.0806, 0.0147, 0.899], ["O", "8f", 0.0831, 0.2141, 0.9341], ["O", "8f", 0.1176, 0.263, 0.2729], ["O", "8f", 0.1343, 0.0883, 0.176], ["O", "8f", 0.1402, 0.1648, 0.5046], ["O", "8f", 0.1791, 0.269, 0.7549], ["O", "8f", 0.1876, 0.4085, 0.9231], ["O", "8f", 0.2133, 0.4232, 0.2013]], "relaxed_in": "r²SCAN", "before_relaxation": {"source": "a calculated one from the Materials Project", "space_group": "C2/c", "cell": {"a": 13.088, "b": 14.396, "c": 10.874, "beta": 123.59}, "sites": [["Y", "4e", 0, 0.1258, 0.25], ["Y", "4e", 0, 0.6719, 0.25], ["Mo", "8f", 0.1528, 0.1064, 0.0251], ["Mo", "8f", 0.2461, 0.188, 0.6931], ["Sb", "8f", 0.1352, 0.4847, 0.5358], ["O", "8f", 0.0175, 0.4406, 0.5996], ["O", "8f", 0.0813, 0.0142, 0.898], ["O", "8f", 0.0846, 0.2136, 0.9317], ["O", "8f", 0.1172, 0.2619, 0.2728], ["O", "8f", 0.1318, 0.0893, 0.1736], ["O", "8f", 0.1434, 0.1632, 0.5021], ["O", "8f", 0.1746, 0.2681, 0.748], ["O", "8f", 0.1865, 0.4079, 0.9207], ["O", "8f", 0.2136, 0.4223, 0.2027]]}}, "notes_on_the_results": {"notes": ["Through its 8 O, Y1 shares corners with 8 Mo. Through its 8 O, Y2 shares edges with 2 Sb, and corners with 6 Mo and 2 Sb. Through its 4 O, Mo1 shares corners with 4 Y and 1 Sb. Through its 4 O, Mo2 shares corners with 3 Y and 1 Sb. Through its 4 O, Sb shares edges with 1 Y and 1 Sb, and corners with 1 Y and 2 Mo.", "The formation energy is relative to hcp Y (ferromagnetic in r²SCAN, unlike the real metal; the moments lower that metal by about 40 meV per Y atom), bcc Mo, rhombohedral Sb and O₂ molecules.", "The relaxed crystal is itself among the listed phases, one from the Materials Project, and the Materials Project or the COD lists a sample in its space group.", "No moments survive from a start with parallel spins.", "The band gap is indirect, from Γ to a point near k = (0.42, 0, 0.08). At their nearest, the two edges' k-points lie 0.28 Å⁻¹ apart. The least direct gap lies at a point near k = (0.36, 0, 0.1). Here k is in the reciprocal axes of the conventional cell."]}, "run_times": {"relaxation_and_ground_state": ["The learned potential PET-MAD, first guess at the structure, which DFT may not use (52 atoms): 25 s on 4 vCPUs (AMD EPYC).", "r²SCAN single point, 2 runs (52 atoms): 25 s (18 k-points, spin-polarised) and 29 s (48 k-points) on 16 vCPUs (AMD EPYC).", "r²SCAN single point (52 atoms, 2×2×2 k-mesh): 25 s on 4 vCPUs (AMD EPYC).", "r²SCAN relaxation (52 atoms, 18 k-points, 7 steps): 31 s on 16 vCPUs (AMD EPYC).", "r²SCAN single point with band energies, 2 runs (52 atoms, 18 k-points): 25 s (bands at 16 k-points) and 39 s (bands at 59 k-points) on 16 vCPUs (AMD EPYC).", "r²SCAN+SOC single point with band energies (52 atoms, 2×2×2 k-mesh, bands at 13 k-points): 75 s on 16 vCPUs (AMD EPYC).", "Together these used 63 vCPU-minutes."]}}